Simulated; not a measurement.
{"formula": "K3TcO2(CN)4", "space_group": "P-1", "property": "elastic stiffness", "method": {"name": "r²SCAN, from the stresses under strains of about 1% with the atoms relaxed, at 0 K", "program": "dft", "known_error": "In our tests of r²SCAN on semiconductors and insulators without moments, the bulk modulus was typically 6% from the measured one (167 crystals), and the shear modulus 4%, mostly too high (57)."}, "notes": ["The constants are the independent ones, in Voigt's notation, with x along a and y in the plane of a and b.", "The first three moduli are a polycrystal's, as Hill's means of Reuss's and Voigt's bounds, and they give the sound speeds and the Debye temperature. The hydrostatic bulk modulus is a single crystal's, in the limit of zero pressure. The minimum conductivity is Cahill's estimate of what vibrations alone would carry in the same solid fully disordered, at high temperature, and isn't the crystal's.", "An elastically stable crystal can still have unstable vibrations.", "The remaining notes are on the crystal's structure and ground state.", "The gap in r²SCAN is typically 20 to 30% too narrow, by our tests."], "values": {"bulk_modulus_GPa": 21.0, "shear_modulus_GPa": 8.1, "young_modulus_GPa": 21.4, "poisson_ratio": 0.33, "elastically_stable": true, "elastic_constants_GPa": {"C11": 31.2, "C12": 18.9, "C13": 12.3, "C22": 39.2, "C23": 19.9, "C33": 31.6, "C44": 9.7, "C55": 9.1, "C66": 6.9, "C14": -1.5, "C15": 2.8, "C16": 3.0, "C24": -5.8, "C25": 4.4, "C26": 3.9, "C34": -4.3, "C35": 1.2, "C36": 0.1, "C45": 0.0, "C46": 0.1, "C56": 1.1}, "density_g_per_cm3": 2.18, "hydrostatic_bulk_modulus_GPa": 19.3, "bulk_modulus_bounds_GPa": [19.3, 22.7], "shear_modulus_bounds_GPa": [7.6, 8.5], "universal_anisotropy_index": 0.81, "bulk_over_shear_modulus": 2.61, "young_moduli_along_x_y_z_GPa": [21.2, 19.2, 20.3], "linear_compressibilities_along_x_y_z_per_TPa": [21.0, 11.0, 19.6], "longitudinal_sound_speed_km_per_s": 3.82, "transverse_sound_speed_km_per_s": 1.92, "mean_sound_speed_km_per_s": 2.16, "debye_temperature_K": 240, "minimum_lattice_thermal_conductivity_W_per_m_K": 0.6}, "structure": {"cell": {"a": 6.285, "b": 6.979, "c": 7.447, "alpha": 108.07, "beta": 109.95, "gamma": 104.39}, "sites": [["K", "1a", 0, 0, 0], ["K", "2i", 0.457, 0.6652, 0.3016], ["Tc", "1g", 0, 0.5, 0.5], ["C", "2i", 0.1003, 0.4012, 0.7493], ["C", "2i", 0.3267, 0.7939, 0.672], ["O", "2i", 0.1612, 0.366, 0.391], ["N", "2i", 0.1537, 0.3405, 0.8808], ["N", "2i", 0.4912, 0.0527, 0.2542]], "relaxed_in": "r²SCAN", "starting_structure": "a measured one from the Crystallography Open Database"}, "ground_state": {"method": "r²SCAN", "program": "dft", "energy_above_hull_meV_per_atom": 194, "magnetic_order": "none"}, "run_times": {"this_property": ["r²SCAN relaxation in a fixed cell for the elastic constants, 13 runs (14 atoms, 80 k-points): from 13 s to 23 s (both of those: 4 steps) on 16 vCPUs (AMD EPYC), summing to 3.4 min."]}}